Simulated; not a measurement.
{"material": "amorphous Sc₀.₈B₀.₂O₁.₅ on InGaAs₂", "family": "amorphous insulators on silicon, germanium and other cubic channels", "design": {"channel": "InGaAs2", "host": "Sc", "guest": "B", "share": 0.2, "nitrogen": 0}, "what": "one periodic stack of amorphous Sc₀.₈B₀.₂O₁.₅ and InGaAs₂(001), with two interfaces", "formula": "Ga24In24Sc48As40B12O102", "method": "A stack is periodic, with two abrupt interfaces on InGaAs₂(001), and has no native oxide, interlayer, hydrogen or fixed charge. Both of the channel's faces end in Ga and In. The insulator has just enough extra anions to take the electrons of the faces' cut bonds. The channel is an unstrained, ordered cell of eight atoms, and not a random alloy. The insulator was melted and quenched between the faces by the learned potential PET-MAD, with every mass set to 25 u, under restraints that keep the channel whole, its back bonds free of anions, the anions apart and the film unpolarised. Then r²SCAN relaxed it for up to about eight steps at one k-point, with the channel's inner planes held, and lined up the two sides by the potentials at their atoms. The insulator's edges are medians over 6 cells of the glass alone, which PET-MAD quenched and r²SCAN relaxed. They are from PBE0 with 1/ε∞ of exact exchange, in one snapshot of PET-MAD's zero-point and 300 K vibrations. The channel's edges are HSE06's at r²SCAN's lattice, with the valence edge raised as spin–orbit coupling raises r²SCAN's. The code is our DFT code, but for the channel's lattice and spin–orbit shift and the glass's ε∞, which are VASP's.", "check_against_measurements": {"summary": "This method failed its check, against internal photoemission from one group on 12 channels and photoemission from seven groups on silicon. Between channels, a change in the insulator's conduction edge over the channel's valence edge was 0.68 eV off (root mean square), where 0.5 was allowed and predicting no change gives 0.70. A change of insulator was 0.69 eV off for electrons, against 0.64, and 0.87 for holes, against 0.92. Without silica, both were about twice as far off as predicting no change. Against internal photoemission, the conduction edges of insulators other than silica lay 0.5 eV too low on silicon, on average, and 0.5 eV too high on germanium. Barriers for holes were 0.7 eV too high on average, and Al₂O₃'s and HfO₂'s on silicon 0.9 to 2.3 eV too high. Nine of the alloy channels weren't compared, SiGe among them. The channel's gap, which the barrier for electrons subtracts, is unchecked, as are the density, the permittivity and the bonds.", "properties": {}}, "caveats": ["The potential feels no long-range field, and it sets where the ions near the interface end up, and so the interface's dipole. Melting eight pairs again in r²SCAN moved their mean barriers by up to 0.7 eV, and the standard errors leave that out.", "A stack has a gap if r²SCAN gives it over 0.3 eV at its one k-point. The others are averaged in, and the mean is unsound if they are the majority.", "By our own rule, a cell is partly crystallised if its cations' strongest Bragg peak is over half a perfect crystal's. Glassy ones have 0.15 to 0.4 of it, and some lie between.", "The hybrid's gaps of these glasses can miss those of real films by about 2 eV either way. Silica's is 9.9 eV against a measured 8.9 (Afanas'ev and Stesmans, 2000)."], "this_stack": {"electron_barrier_ev": 3.172, "hole_barrier_ev": 2.738, "r2scan_gap_at_one_k_point_ev": 1.474}, "mean_of_all_stacks": {"electron_barrier_ev": 3.041, "hole_barrier_ev": 2.868, "percent_with_a_gap": 100.0}, "partly_crystallised": false, "strongest_bragg_peak_of_the_cations": 0.224, "mean_atom_of_the_channel_faces": {"bonds_to_insulator_anions": 2.0, "bonds_to_insulator_cations": 0.125, "bonds_along_the_face": 0.0, "share_with_under_four_bonds": 0.125}, "largest_force_left_ev_angstrom": 0.118, "quench_ps": 13.8, "structure_from_learned_potential": {"lattice_angstrom": [[11.782, 0.0, 0.0], [0.0, 11.782, 0.0], [0.0, 0.0, 31.806]], "sites_fractional": [["Ga", 0.9893, 0.9841, 0.4615], ["In", 0.2663, 0.2782, 0.4776], ["Ga", 0.0279, 0.5363, 0.4624], ["In", 0.2741, 0.7629, 0.4835], ["Ga", 0.5341, 0.0396, 0.4461], ["In", 0.7465, 0.2442, 0.4736], ["Ga", 0.4939, 0.4941, 0.4529], ["In", 0.7799, 0.7671, 0.4568], ["As", 0.12, 0.3748, 0.4228], ["As", 0.3761, 0.1416, 0.4181], ["As", 0.1333, 0.8747, 0.4213], ["As", 0.3784, 0.6398, 0.4186], ["As", 0.631, 0.3727, 0.418], ["As", 0.8825, 0.128, 0.4203], ["As", 0.6212, 0.8737, 0.4152], ["As", 0.8978, 0.6296, 0.4126], ["Ga", 0.0015, 0.2522, 0.3732], ["In", 0.2521, 0.0028, 0.3714], ["Ga", 0.0142, 0.7601, 0.3704], ["In", 0.2489, 0.5019, 0.3725], ["Ga", 0.5037, 0.2543, 0.3709], ["In", 0.7562, 0.0067, 0.3695], ["Ga", 0.4972, 0.7501, 0.37], ["In", 0.7555, 0.502, 0.3699], ["As", 0.1151, 0.125, 0.3241], ["As", 0.385, 0.375, 0.3241], ["As", 0.1151, 0.625, 0.3241], ["As", 0.385, 0.875, 0.3241], ["As", 0.6151, 0.125, 0.3241], ["As", 0.885, 0.375, 0.3241], ["As", 0.6151, 0.625, 0.3241], ["As", 0.885, 0.875, 0.3241], ["Ga", 0.0, 0.0, 0.2778], ["In", 0.25, 0.25, 0.2778], ["Ga", 0.0, 0.5, 0.2778], ["In", 0.25, 0.75, 0.2778], ["Ga", 0.5, 0.0, 0.2778], ["In", 0.75, 0.25, 0.2778], ["Ga", 0.5, 0.5, 0.2778], ["In", 0.75, 0.75, 0.2778], ["As", 0.1151, 0.375, 0.2315], ["As", 0.385, 0.125, 0.2315], ["As", 0.1151, 0.875, 0.2315], ["As", 0.385, 0.625, 0.2315], ["As", 0.6151, 0.375, 0.2315], ["As", 0.885, 0.125, 0.2315], ["As", 0.6151, 0.875, 0.2315], ["As", 0.885, 0.625, 0.2315], ["Ga", 0.0, 0.25, 0.1852], ["In", 0.25, 0.0, 0.1852], ["Ga", 0.0, 0.75, 0.1852], ["In", 0.25, 0.5, 0.1852], ["Ga", 0.5, 0.25, 0.1852], ["In", 0.75, 0.0, 0.1852], ["Ga", 0.5, 0.75, 0.1852], ["In", 0.75, 0.5, 0.1852], ["As", 0.1151, 0.125, 0.1389], ["As", 0.385, 0.375, 0.1389], ["As", 0.1151, 0.625, 0.1389], ["As", 0.385, 0.875, 0.1389], ["As", 0.6151, 0.125, 0.1389], ["As", 0.885, 0.375, 0.1389], ["As", 0.6151, 0.625, 0.1389], ["As", 0.885, 0.875, 0.1389], ["Ga", 0.9985, 0.0018, 0.0931], ["In", 0.2505, 0.2492, 0.0914], ["Ga", 0.0005, 0.4966, 0.0902], ["In", 0.2517, 0.7437, 0.0919], ["Ga", 0.505, 0.0001, 0.0941], ["In", 0.7565, 0.247, 0.0899], ["Ga", 0.499, 0.5043, 0.0931], ["In", 0.7558, 0.7454, 0.0903], ["As", 0.1153, 0.3662, 0.0415], ["As", 0.3976, 0.1262, 0.0486], ["As", 0.114, 0.8763, 0.0487], ["As", 0.3853, 0.622, 0.0431], ["As", 0.618, 0.3838, 0.0461], ["As", 0.895, 0.1202, 0.04], ["As", 0.616, 0.8794, 0.0457], ["As", 0.9066, 0.6351, 0.0416], ["Ga", 0.0542, 0.2014, 0.9943], ["In", 0.268, 0.986, 0.0077], ["Ga", 0.9963, 0.8068, 0.9905], ["In", 0.263, 0.4791, 0.9969], ["Ga", 0.4872, 0.2698, 0.0024], ["In", 0.7657, 0.9794, 0.9969], ["Ga", 0.4794, 0.7764, 0.0016], ["In", 0.7466, 0.5273, 0.0052], ["O", 0.3368, 0.8764, 0.629], ["O", 0.0839, 0.9542, 0.607], ["O", 0.4111, 0.9552, 0.8728], ["Sc", 0.646, 0.5981, 0.5416], ["O", 0.2564, 0.412, 0.6382], ["Sc", 0.8657, 0.4226, 0.5561], ["O", 0.0513, 0.6567, 0.739], ["Sc", 0.7376, 0.404, 0.7419], ["O", 0.3681, 0.8683, 0.9758], ["B", 0.7701, 0.9781, 0.9023], ["Sc", 0.7697, 0.8615, 0.5525], ["O", 0.5286, 0.7743, 0.8653], ["O", 0.0931, 0.8183, 0.9463], ["B", 0.3394, 0.7718, 0.6574], ["O", 0.0346, 0.0602, 0.5098], ["Sc", 0.373, 0.289, 0.6602], ["O", 0.2407, 0.3002, 0.892], ["O", 0.5187, 0.5725, 0.502], ["O", 0.5265, 0.522, 0.5835], ["O", 0.4738, 0.0205, 0.5829], ["O", 0.0557, 0.4179, 0.5893], ["O", 0.8029, 0.2799, 0.9069], ["O", 0.8718, 0.4019, 0.6986], ["Sc", 0.0719, 0.1094, 0.6463], ["O", 0.9624, 0.8376, 0.6506], ["O", 0.7667, 0.6929, 0.6545], ["O", 0.3858, 0.3429, 0.5788], ["O", 0.6806, 0.5827, 0.8647], ["O", 0.7047, 0.4401, 0.5381], ["Sc", 0.2388, 0.5414, 0.8885], ["Sc", 0.199, 0.1418, 0.9152], ["O", 0.3632, 0.7907, 0.7008], ["O", 0.8563, 0.845, 0.975], ["Sc", 0.3923, 0.5296, 0.6253], ["O", 0.6599, 0.5181, 0.7854], ["Sc", 0.1471, 0.9687, 0.8375], ["Sc", 0.051, 0.7757, 0.7812], ["O", 0.5669, 0.3794, 0.7213], ["O", 0.8451, 0.0386, 0.877], ["O", 0.7905, 0.3737, 0.6139], ["O", 0.1935, 0.9533, 0.9038], ["O", 0.6029, 0.8471, 0.6732], ["Sc", 0.0923, 0.4237, 0.6529], ["Sc", 0.4145, 0.1747, 0.5717], ["O", 0.1959, 0.542, 0.9445], ["Sc", 0.3162, 0.1405, 0.7512], ["O", 0.2866, 0.2882, 0.7159], ["O", 0.5539, 0.2275, 0.9534], ["O", 0.3816, 0.1391, 0.9033], ["O", 0.8808, 0.1242, 0.6181], ["O", 0.0307, 0.8717, 0.8754], ["O", 0.996, 0.566, 0.6678], ["Sc", 0.5806, 0.674, 0.6727], ["Sc", 0.9896, 0.5025, 0.7324], ["O", 0.2153, 0.3951, 0.5273], ["Sc", 0.6554, 0.7134, 0.9066], ["B", 0.1797, 0.3098, 0.7328], ["O", 0.8987, 0.7322, 0.8129], ["Sc", 0.8259, 0.5079, 0.6515], ["B", 0.4384, 0.2719, 0.7939], ["Sc", 0.0742, 0.7283, 0.6809], ["O", 0.7991, 0.8978, 0.7324], ["O", 0.1394, 0.2318, 0.7615], ["O", 0.7256, 0.1237, 0.6642], ["Sc", 0.4116, 0.3215, 0.9123], ["O", 0.7506, 0.2388, 0.7334], ["O", 0.0366, 0.2696, 0.6582], ["O", 0.1063, 0.4747, 0.8481], ["O", 0.8976, 0.4919, 0.8625], ["Sc", 0.4885, 0.8507, 0.582], ["O", 0.9116, 0.8619, 0.4863], ["Sc", 0.5144, 0.5415, 0.7537], ["B", 0.7238, 0.9422, 0.76], ["O", 0.5231, 0.3756, 0.6465], ["Sc", 0.3759, 0.7346, 0.8256], ["Sc", 0.5605, 0.9203, 0.8335], ["O", 0.2202, 0.0207, 0.781], ["O", 0.4295, 0.7029, 0.6335], ["O", 0.2795, 0.1585, 0.5301], ["Sc", 0.8054, 0.5861, 0.8157], ["Sc", 0.5301, 0.4862, 0.8447], ["O", 0.7536, 0.9632, 0.6185], ["Sc", 0.8783, 0.8882, 0.8379], ["O", 0.5575, 0.0853, 0.8679], ["O", 0.0904, 0.6832, 0.5756], ["O", 0.532, 0.7409, 0.9479], ["B", 0.7825, 0.0701, 0.6323], ["O", 0.9335, 0.8483, 0.5759], ["Sc", 0.6017, 0.1631, 0.7182], ["Sc", 0.8665, 0.226, 0.6819], ["O", 0.598, 0.3599, 0.8856], ["O", 0.1678, 0.8616, 0.5302], ["O", 0.2937, 0.1685, 0.6205], ["Sc", 0.7723, 0.866, 0.6716], ["Sc", 0.2781, 0.879, 0.7493], ["O", 0.4055, 0.3869, 0.4809], ["B", 0.7497, 0.6777, 0.6115], ["Sc", 0.348, 0.0307, 0.6611], ["B", 0.9969, 0.4327, 0.8525], ["O", 0.4919, 0.3685, 0.8035], ["O", 0.2268, 0.7147, 0.6508], ["O", 0.7255, 0.9216, 0.8033], ["O", 0.0283, 0.2025, 0.937], ["B", 0.994, 0.8794, 0.6116], ["O", 0.1878, 0.1224, 0.9794], ["O", 0.8746, 0.4818, 0.7754], ["O", 0.9638, 0.0896, 0.6983], ["O", 0.39, 0.9946, 0.7234], ["O", 0.9908, 0.3161, 0.8462], ["O", 0.2917, 0.5793, 0.5716], ["O", 0.1953, 0.0661, 0.6913], ["B", 0.1015, 0.8787, 0.9102], ["O", 0.9681, 0.508, 0.5149], ["O", 0.468, 0.5321, 0.687], ["O", 0.3743, 0.7883, 0.5411], ["O", 0.0852, 0.1668, 0.58], ["O", 0.7574, 0.7135, 0.5166], ["O", 0.3037, 0.7072, 0.8826], ["O", 0.1278, 0.6438, 0.4906], ["O", 0.6638, 0.7361, 0.5918], ["Sc", 0.624, 0.3682, 0.5915], ["O", 0.0054, 0.9473, 0.7976], ["B", 0.4474, 0.0639, 0.8824], ["O", 0.8067, 0.5924, 0.5919], ["Sc", 0.3956, 0.4722, 0.537], ["O", 0.7444, 0.868, 0.8892], ["Sc", 0.6281, 0.063, 0.5463], ["O", 0.6673, 0.5072, 0.678], ["O", 0.4823, 0.1896, 0.7672], ["Sc", 0.1697, 0.2843, 0.8342], ["O", 0.4491, 0.8605, 0.7897], ["O", 0.1128, 0.8627, 0.7272], ["Sc", 0.9214, 0.1354, 0.5536], ["O", 0.4271, 0.5906, 0.8045], ["O", 0.7929, 0.0332, 0.5393], ["O", 0.3786, 0.3562, 0.9738], ["O", 0.6127, 0.1196, 0.4851], ["O", 0.1259, 0.4085, 0.7216], ["O", 0.4656, 0.1545, 0.6764], ["O", 0.7194, 0.0344, 0.9353], ["Sc", 0.0254, 0.7708, 0.5279], ["Sc", 0.0722, 0.0345, 0.7401], ["O", 0.6075, 0.8963, 0.5387], ["O", 0.628, 0.0008, 0.7456], ["O", 0.3967, 0.4743, 0.8848], ["B", 0.5587, 0.4414, 0.6827], ["Sc", 0.2456, 0.7488, 0.5848], ["Sc", 0.9382, 0.1924, 0.8864], ["Sc", 0.1222, 0.5316, 0.5489], ["Sc", 0.1606, 0.0349, 0.549], ["Sc", 0.6526, 0.197, 0.9074], ["O", 0.2146, 0.7971, 0.8035], ["O", 0.7272, 0.5627, 0.9435], ["O", 0.5843, 0.2192, 0.5675], ["O", 0.1119, 0.1302, 0.8578], ["Sc", 0.5171, 0.8662, 0.7274], ["O", 0.8579, 0.27, 0.5245], ["Sc", 0.7505, 0.4457, 0.8985], ["O", 0.566, 0.6969, 0.7335], ["Sc", 0.3945, 0.8186, 0.914], ["Sc", 0.2001, 0.3011, 0.5811], ["O", 0.328, 0.2474, 0.807]]}, "structure_after_r2scan": {"lattice_angstrom": [[11.782, 0.0, 0.0], [0.0, 11.782, 0.0], [0.0, 0.0, 31.806]], "sites_fractional": [["Ga", 0.9777, 0.9816, 0.4629], ["In", 0.2501, 0.2716, 0.4768], ["Ga", 0.0134, 0.5325, 0.4619], ["In", 0.2529, 0.7601, 0.4837], ["Ga", 0.5249, 0.0358, 0.4447], ["In", 0.7345, 0.2389, 0.4734], ["Ga", 0.4794, 0.4894, 0.4512], ["In", 0.7683, 0.7626, 0.4585], ["As", 0.1091, 0.372, 0.4219], ["As", 0.3698, 0.1416, 0.4173], ["As", 0.1262, 0.8752, 0.4224], ["As", 0.3679, 0.6396, 0.418], ["As", 0.623, 0.3702, 0.4184], ["As", 0.876, 0.1272, 0.4206], ["As", 0.6134, 0.8701, 0.4152], ["As", 0.8886, 0.6301, 0.4122], ["Ga", 0.997, 0.2493, 0.3728], ["In", 0.2493, 0.9995, 0.3716], ["Ga", 0.0105, 0.7578, 0.371], ["In", 0.2439, 0.4974, 0.3729], ["Ga", 0.5013, 0.2523, 0.3706], ["In", 0.752, 0.0023, 0.3703], ["Ga", 0.4918, 0.7454, 0.3698], ["In", 0.7506, 0.4978, 0.3703], ["As", 0.1151, 0.125, 0.3241], ["As", 0.385, 0.375, 0.3241], ["As", 0.1151, 0.625, 0.3241], ["As", 0.385, 0.875, 0.3241], ["As", 0.6151, 0.125, 0.3241], ["As", 0.885, 0.375, 0.3241], ["As", 0.6151, 0.625, 0.3241], ["As", 0.885, 0.875, 0.3241], ["Ga", 0.0, 0.0, 0.2778], ["In", 0.25, 0.25, 0.2778], ["Ga", 0.0, 0.5, 0.2778], ["In", 0.25, 0.75, 0.2778], ["Ga", 0.5, 0.0, 0.2778], ["In", 0.75, 0.25, 0.2778], ["Ga", 0.5, 0.5, 0.2778], ["In", 0.75, 0.75, 0.2778], ["As", 0.1151, 0.375, 0.2315], ["As", 0.385, 0.125, 0.2315], ["As", 0.1151, 0.875, 0.2315], ["As", 0.385, 0.625, 0.2315], ["As", 0.6151, 0.375, 0.2315], ["As", 0.885, 0.125, 0.2315], ["As", 0.6151, 0.875, 0.2315], ["As", 0.885, 0.625, 0.2315], ["Ga", 0.0, 0.25, 0.1852], ["In", 0.25, 0.0, 0.1852], ["Ga", 0.0, 0.75, 0.1852], ["In", 0.25, 0.5, 0.1852], ["Ga", 0.5, 0.25, 0.1852], ["In", 0.75, 0.0, 0.1852], ["Ga", 0.5, 0.75, 0.1852], ["In", 0.75, 0.5, 0.1852], ["As", 0.1151, 0.125, 0.1389], ["As", 0.385, 0.375, 0.1389], ["As", 0.1151, 0.625, 0.1389], ["As", 0.385, 0.875, 0.1389], ["As", 0.6151, 0.125, 0.1389], ["As", 0.885, 0.375, 0.1389], ["As", 0.6151, 0.625, 0.1389], ["As", 0.885, 0.875, 0.1389], ["Ga", 0.9984, 0.001, 0.0928], ["In", 0.2492, 0.249, 0.0917], ["Ga", 0.0019, 0.4941, 0.0903], ["In", 0.2518, 0.7436, 0.0919], ["Ga", 0.5042, 0.9987, 0.0941], ["In", 0.7548, 0.2479, 0.0902], ["Ga", 0.4991, 0.5029, 0.0928], ["In", 0.7539, 0.7468, 0.0903], ["As", 0.1105, 0.3602, 0.0416], ["As", 0.3945, 0.1238, 0.0495], ["As", 0.1116, 0.8732, 0.0489], ["As", 0.3825, 0.6186, 0.043], ["As", 0.6145, 0.3797, 0.0456], ["As", 0.8897, 0.1183, 0.0409], ["As", 0.6086, 0.8739, 0.0453], ["As", 0.9048, 0.6325, 0.0423], ["Ga", 0.0477, 0.1932, 0.9944], ["In", 0.2657, 0.9839, 0.0084], ["Ga", 0.9888, 0.795, 0.9928], ["In", 0.2611, 0.4724, 0.998], ["Ga", 0.4824, 0.2643, 0.0022], ["In", 0.7584, 0.977, 0.9983], ["Ga", 0.4702, 0.7728, 0.9999], ["In", 0.7412, 0.5274, 0.0062], ["O", 0.3096, 0.8667, 0.6305], ["O", 0.0574, 0.9507, 0.6102], ["O", 0.3867, 0.9447, 0.8675], ["Sc", 0.6245, 0.5904, 0.5414], ["O", 0.2308, 0.3939, 0.6379], ["Sc", 0.846, 0.4162, 0.5561], ["O", 0.0056, 0.6386, 0.7389], ["Sc", 0.7078, 0.3719, 0.7525], ["O", 0.3601, 0.8658, 0.9745], ["B", 0.7567, 0.9588, 0.9044], ["Sc", 0.7478, 0.8564, 0.5558], ["O", 0.5107, 0.7654, 0.8634], ["O", 0.0817, 0.8005, 0.9474], ["B", 0.3106, 0.7581, 0.657], ["O", 0.0144, 0.0545, 0.5126], ["Sc", 0.3433, 0.2735, 0.6633], ["O", 0.2246, 0.2849, 0.8937], ["O", 0.5012, 0.5681, 0.5003], ["O", 0.4991, 0.5109, 0.5805], ["O", 0.4439, 0.0127, 0.5793], ["O", 0.0353, 0.4064, 0.5881], ["O", 0.7849, 0.2619, 0.9073], ["O", 0.8198, 0.3899, 0.703], ["Sc", 0.0421, 0.1045, 0.6487], ["O", 0.9382, 0.8267, 0.6518], ["O", 0.7469, 0.6809, 0.6549], ["O", 0.3579, 0.339, 0.5758], ["O", 0.6607, 0.5625, 0.866], ["O", 0.6837, 0.432, 0.5391], ["Sc", 0.2227, 0.5259, 0.8893], ["Sc", 0.1856, 0.1262, 0.9151], ["O", 0.3405, 0.7697, 0.7003], ["O", 0.8516, 0.8435, 0.9787], ["Sc", 0.3646, 0.5081, 0.6226], ["O", 0.6379, 0.5071, 0.7878], ["Sc", 0.1281, 0.951, 0.8379], ["Sc", 0.0283, 0.7512, 0.7827], ["O", 0.5657, 0.397, 0.7169], ["O", 0.8286, 0.0201, 0.878], ["O", 0.7742, 0.3579, 0.6131], ["O", 0.18, 0.9364, 0.9047], ["O", 0.5748, 0.8405, 0.6691], ["Sc", 0.0666, 0.4094, 0.6521], ["Sc", 0.3925, 0.1707, 0.5731], ["O", 0.1867, 0.5276, 0.9458], ["Sc", 0.2893, 0.1264, 0.7528], ["O", 0.2631, 0.2786, 0.7195], ["O", 0.544, 0.207, 0.9549], ["O", 0.3683, 0.1236, 0.9031], ["O", 0.8529, 0.112, 0.6202], ["O", 0.0158, 0.8556, 0.8772], ["O", 0.9664, 0.5431, 0.668], ["Sc", 0.5511, 0.6657, 0.6632], ["Sc", 0.9542, 0.4799, 0.733], ["O", 0.1923, 0.3895, 0.524], ["Sc", 0.637, 0.6989, 0.9055], ["B", 0.1586, 0.3076, 0.737], ["O", 0.8817, 0.7101, 0.8168], ["Sc", 0.7973, 0.4899, 0.6515], ["B", 0.4286, 0.2441, 0.7952], ["Sc", 0.0428, 0.7093, 0.681], ["O", 0.7761, 0.8757, 0.734], ["O", 0.1227, 0.2395, 0.7692], ["O", 0.6995, 0.0936, 0.6667], ["Sc", 0.3971, 0.3081, 0.9116], ["O", 0.715, 0.2087, 0.7362], ["O", 0.9948, 0.2633, 0.6619], ["O", 0.0867, 0.463, 0.8509], ["O", 0.8787, 0.4744, 0.8662], ["Sc", 0.4614, 0.8447, 0.5816], ["O", 0.9019, 0.8565, 0.4853], ["Sc", 0.5019, 0.5413, 0.7495], ["B", 0.7025, 0.9132, 0.7633], ["O", 0.4834, 0.3613, 0.6463], ["Sc", 0.3556, 0.7119, 0.8249], ["Sc", 0.5339, 0.9072, 0.8282], ["O", 0.1913, 0.0033, 0.7797], ["O", 0.3955, 0.6915, 0.6296], ["O", 0.2546, 0.1556, 0.5312], ["Sc", 0.7877, 0.5656, 0.8184], ["Sc", 0.5154, 0.4648, 0.8416], ["O", 0.7352, 0.9438, 0.6184], ["Sc", 0.8616, 0.8663, 0.8411], ["O", 0.5406, 0.0672, 0.8661], ["O", 0.0677, 0.6729, 0.576], ["O", 0.5149, 0.7314, 0.9462], ["B", 0.7594, 0.0505, 0.6332], ["O", 0.9142, 0.8406, 0.577], ["Sc", 0.5763, 0.1228, 0.7183], ["Sc", 0.8328, 0.2098, 0.6846], ["O", 0.579, 0.3429, 0.8872], ["O", 0.1462, 0.8562, 0.5334], ["O", 0.2709, 0.1581, 0.6211], ["Sc", 0.748, 0.8498, 0.6726], ["Sc", 0.2571, 0.8582, 0.7498], ["O", 0.3886, 0.3823, 0.4781], ["B", 0.7301, 0.6626, 0.612], ["Sc", 0.3169, 0.0188, 0.662], ["B", 0.9788, 0.4177, 0.8559], ["O", 0.4971, 0.3319, 0.8039], ["O", 0.1969, 0.7043, 0.6514], ["O", 0.7082, 0.8953, 0.8063], ["O", 0.0138, 0.1826, 0.9379], ["B", 0.9708, 0.8724, 0.6134], ["O", 0.1825, 0.1181, 0.9799], ["O", 0.853, 0.4507, 0.7808], ["O", 0.9352, 0.0754, 0.7005], ["O", 0.3628, 0.9777, 0.7232], ["O", 0.9763, 0.301, 0.8502], ["O", 0.2658, 0.5666, 0.5709], ["O", 0.1659, 0.0588, 0.6932], ["B", 0.0883, 0.8617, 0.9115], ["O", 0.9475, 0.5011, 0.5132], ["O", 0.4418, 0.5282, 0.684], ["O", 0.3514, 0.7764, 0.5407], ["O", 0.0613, 0.1607, 0.5831], ["O", 0.74, 0.7102, 0.5181], ["O", 0.2895, 0.6919, 0.883], ["O", 0.1104, 0.6397, 0.4909], ["O", 0.638, 0.7161, 0.5938], ["Sc", 0.6037, 0.3654, 0.5935], ["O", 0.9842, 0.9225, 0.7984], ["B", 0.4294, 0.0498, 0.8797], ["O", 0.7901, 0.5808, 0.5919], ["Sc", 0.3743, 0.4679, 0.5341], ["O", 0.7369, 0.846, 0.8935], ["Sc", 0.6041, 0.058, 0.5457], ["O", 0.6257, 0.5007, 0.6553], ["O", 0.4604, 0.1627, 0.7657], ["Sc", 0.1525, 0.2698, 0.8354], ["O", 0.4207, 0.8348, 0.7867], ["O", 0.0907, 0.8378, 0.7271], ["Sc", 0.8996, 0.1276, 0.5555], ["O", 0.4103, 0.5696, 0.802], ["O", 0.7697, 0.0254, 0.5409], ["O", 0.3758, 0.3516, 0.9736], ["O", 0.6005, 0.1154, 0.4845], ["O", 0.1007, 0.3996, 0.7218], ["O", 0.4393, 0.1387, 0.6775], ["O", 0.7039, 0.0173, 0.9363], ["Sc", 0.0049, 0.765, 0.5291], ["Sc", 0.0424, 0.0016, 0.7394], ["O", 0.5867, 0.8886, 0.5416], ["O", 0.6008, 0.968, 0.7511], ["O", 0.3791, 0.4562, 0.8814], ["B", 0.5326, 0.4405, 0.6766], ["Sc", 0.2239, 0.7344, 0.5854], ["Sc", 0.9212, 0.1744, 0.8878], ["Sc", 0.0997, 0.5229, 0.5478], ["Sc", 0.1395, 0.0283, 0.5524], ["Sc", 0.6359, 0.1771, 0.9072], ["O", 0.1931, 0.7755, 0.8037], ["O", 0.71, 0.5535, 0.9447], ["O", 0.5628, 0.2119, 0.5706], ["O", 0.0973, 0.1131, 0.8581], ["Sc", 0.4918, 0.8447, 0.7245], ["O", 0.8403, 0.2622, 0.5251], ["Sc", 0.7296, 0.4287, 0.9013], ["O", 0.5594, 0.6851, 0.727], ["Sc", 0.3773, 0.8105, 0.912], ["Sc", 0.1786, 0.2938, 0.5781], ["O", 0.3187, 0.2272, 0.8099]]}, "definitions": "The barrier for holes is the channel's valence edge less the insulator's, and that for electrons is the insulator's conduction edge less the channel's. By our own rule, the glass's valence edge passes over one filled level for every 20 anions, which in oxides usually puts it 0.2 to 0.7 eV under the highest, and with nitrogen can put it further. Its conduction edge passes over up to as many empty levels that are spread over fewer than ten atoms.", "run_times": ["r²SCAN and HSE06 on the channel's crystal in our DFT code (8 atoms): 279 s on 16 vCPUs (AMD EPYC).", "melt, quench and vibrations of the glass with PET-MAD, 6 runs (110 atoms): 2,205 to 3,128 s each on 4 vCPUs (AMD EPYC).", "r²SCAN relaxation of the glass in our DFT code, 6 runs (110 atoms): 104 to 653 s each on 16 vCPUs (AMD EPYC, Intel Xeon).", "levels of the glass in our DFT code, once with HSE06 and twice with dielectric-dependent PBE0, 6 runs (110 atoms): 317 to 787 s each on 16 vCPUs (AMD EPYC, Intel Xeon).", "melt and quench of the insulator on the channel with PET-MAD, 10 runs (250 atoms): 962 to 1,588 s each on 16 vCPUs (AMD EPYC).", "r²SCAN relaxation of the stack in our DFT code, 10 runs (250 atoms): 298 to 960 s each on 16 vCPUs (AMD EPYC, Intel Xeon)."]}